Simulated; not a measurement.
{"material": "Na(110) on MgB₂(10−11) (aluminium diboride structure)", "family": "metal films on borides", "design": {"metal": "Na(110)", "substrate": "MgB2(10-11)"}, "interface": "Na(110) on MgB₂(10−11) (aluminium diboride structure)", "metal_structure": "bcc", "model": "A clean film on a clean face, at 0 K. It is strained to a common cell with at least six of its atoms to a layer, and never to a smaller one or a multiple of that, even where the two lattices match, so it usually meets the face at many different sites. The work of adhesion is the work to part them, or twice the metal's surface energy if that is less. The contact angle follows from it by the Young–Dupré equation.", "method": "r²SCAN+rVV10 with PAW at 450 eV, in the DFT code. The learned potential PET-MAD searched for the face's reconstruction and the film's placing, and DFT relaxed the lowest that it found, with the ceramic's lower half held and the film's outer layers rigid. There is no dipole correction. Each material's crystal and surface energy, and an insulator's band edges, were calculated once beforehand, and aren't among this design's timed runs.", "check_against_measurements": {"summary": "The work of adhesion was compared with published wetting, mostly read at second hand (Samsonov 1973, Passerone 2006 and 2007, and others). Nearly all is of liquid drops, whose works were divided by 0.78, the median ratio of the liquids' measured tensions to the calculated surface energies. On 18 pairs, changes were 1.21 J/m² off, against 1.36 for predicting none. All 18 were calculated to wet fully, though 13 were measured at over 90°, perhaps on oxidised faces. Each value is then twice the metal's surface energy, whatever the substrate. With one disputed pair, Cu on TiB₂, the method is no better than predicting no change. The height is unchecked. Those pairs are all on TiB₂, ZrB₂ and HfB₂, so the other borides are unchecked, as are films of Sb, Bi and compounds.", "properties": {"work of adhesion": {"bar": "missed, with an error in a change of 1.21 J/m² where at most 0.45 was allowed, and 55% of signs right where 80% were needed", "least_change_taken_as_resolved": "1.3 J/m²"}}}, "caution": "Some of these results are doubtful; see the notes after them.", "work_of_adhesion_J_per_m2": 0.53, "work_to_part_J_per_m2": 1.04, "work_to_part_before_sides_relax_J_per_m2": 1.25, "work_to_part_by_PET_MAD_J_per_m2": 1.04, "given_back_as_sides_relax_J_per_m2": {"film": 0.11, "ceramic": 0.1}, "contact_angle_degrees": 0, "metal_surface_energy_J_per_m2": 0.26, "ceramic_surface_energy_mean_of_both_faces_J_per_m2": 2.13, "first_layer_above_highest_ceramic_atom_angstrom": 2.28, "first_layer_to_nearest_ceramic_atom": {"Na–B": {"least_angstrom": 2.68, "mean_angstrom": 2.83, "film_atoms": 9, "film_atoms_near_the_least": 7, "near_means_within_angstrom": 0.35}, "Na–Mg": {"least_angstrom": 2.97, "mean_angstrom": 3.18, "film_atoms": 9, "film_atoms_near_the_least": 7, "near_means_within_angstrom": 0.35}}, "in_the_top_angstrom_of_a_cell_of_the_bare_face": "2 B and 1 Mg", "area_angstrom2": 107.9, "film_principal_strains": [-0.0152, -0.0283], "angle_as_laid_between_film_shortest_in_plane_bond_and_face_shortest_repeat_degrees": 16.0, "k_mesh": [3, 3, 1], "crystals": ["MgB₂ is indexed in P6/mmm, with a = 3.067 Å, c = 3.504 Å, as DFT relaxed it. It started from the Crystallography Open Database's entry 1000026, which PET-MAD relaxed first."], "structure_relaxed_by_PET_MAD": {"cell_angstrom": [[-10.324, -2.896, 0.0], [6.282, -8.689, 0.0], [0.0, 0.0, 29.332]], "elements": ["B", "B", "B", "B", "B", "B", "B", "B", "Mg", "Mg", "Mg", "Mg", "Mg", "Mg", "Mg", "Mg", "B", "B", "B", "B", "B", "B", "B", "B", "B", "B", "B", "B", "B", "B", "B", "B", "Mg", "Mg", "Mg", "Mg", "Mg", "Mg", "Mg", "Mg", "B", "B", "B", "B", "B", "B", "B", "B", "B", "B", "B", "B", "B", "B", "B", "B", "Mg", "Mg", "Mg", "Mg", "Mg", "Mg", "Mg", "Mg", "B", "B", "B", "B", "B", "B", "B", "B", "B", "B", "B", "B", "B", "B", "B", "B", "Mg", "Mg", "Mg", "Mg", "Mg", "Mg", "Mg", "Mg", "B", "B", "B", "B", "B", "B", "B", "B", "Na", "Na", "Na", "Na", "Na", "Na", "Na", "Na", "Na", "Na", "Na", "Na", "Na", "Na", "Na", "Na", "Na", "Na", "Na", "Na", "Na", "Na", "Na", "Na", "Na", "Na", "Na", "Na", "Na", "Na", "Na", "Na", "Na", "Na", "Na", "Na"], "positions_angstrom": [[-1.103, -6.115, 5.5], [-5.759, -6.115, 5.5], [-0.092, -3.219, 5.5], [-4.749, -3.219, 5.5], [-9.406, -3.219, 5.5], [2.544, -9.011, 5.5], [-2.113, -9.011, 5.5], [3.554, -6.115, 5.5], [1.157, -6.903, 5.688], [-3.5, -6.903, 5.688], [2.168, -4.006, 5.688], [-2.489, -4.006, 5.688], [-7.146, -4.006, 5.688], [-1.479, -1.11, 5.688], [0.147, -9.799, 5.688], [-4.51, -9.799, 5.688], [-1.196, -7.706, 5.85], [-5.853, -7.706, 5.85], [-0.186, -4.81, 5.85], [-4.842, -4.81, 5.85], [0.825, -1.913, 5.85], [-3.832, -1.913, 5.85], [-2.206, -10.602, 5.85], [3.461, -7.706, 5.85], [-0.227, -8.044, 7.472], [-4.883, -8.044, 7.472], [0.784, -5.148, 7.472], [-3.873, -5.148, 7.472], [-8.53, -5.148, 7.472], [-2.863, -2.251, 7.472], [-7.519, -2.251, 7.472], [4.43, -8.044, 7.472], [-1.602, -5.939, 7.854], [-6.258, -5.939, 7.854], [-0.591, -3.043, 7.854], [-5.248, -3.043, 7.854], [-9.905, -3.043, 7.854], [2.045, -8.835, 7.854], [-2.612, -8.835, 7.854], [3.055, -5.939, 7.854], [0.703, -6.743, 8.158], [-3.954, -6.743, 8.158], [1.713, -3.846, 8.158], [-2.944, -3.846, 8.158], [-7.6, -3.846, 8.158], [-1.933, -0.95, 8.158], [-0.308, -9.639, 8.158], [-4.964, -9.639, 8.158], [1.715, -7.095, 9.607], [-2.946, -7.097, 9.612], [2.724, -4.2, 9.61], [-1.93, -4.203, 9.604], [-6.584, -4.202, 9.604], [-0.916, -1.306, 9.602], [0.713, -9.996, 9.6], [-3.951, -9.993, 9.608], [-0.624, -7.906, 9.904], [-5.283, -7.904, 9.914], [0.386, -5.009, 9.912], [-4.266, -5.011, 9.908], [1.404, -2.112, 9.906], [-3.251, -2.112, 9.904], [-1.629, -10.801, 9.903], [4.037, -7.903, 9.901], [-1.981, -5.812, 10.295], [-6.63, -5.811, 10.296], [-0.958, -2.919, 10.288], [-5.61, -2.921, 10.285], [-10.272, -2.918, 10.286], [1.678, -8.708, 10.285], [-2.989, -8.706, 10.297], [2.674, -5.809, 10.299], [-0.943, -6.175, 11.79], [-5.593, -6.176, 11.797], [0.084, -3.283, 11.787], [-4.56, -3.281, 11.789], [-9.221, -3.279, 11.794], [2.727, -9.071, 11.802], [-1.94, -9.073, 11.8], [3.706, -6.165, 11.808], [1.334, -7.005, 12.041], [-3.316, -6.992, 12.073], [2.364, -4.07, 12.053], [-2.271, -4.069, 12.038], [-6.914, -4.064, 12.047], [-1.243, -1.188, 12.035], [0.39, -9.891, 12.013], [-4.3, -9.895, 12.035], [-0.999, -7.775, 12.291], [-5.664, -7.779, 12.323], [0.018, -4.889, 12.315], [-4.621, -4.89, 12.297], [1.048, -1.991, 12.29], [-3.595, -1.988, 12.293], [-1.982, -10.67, 12.297], [3.656, -7.759, 12.29], [2.259, -5.954, 14.766], [-0.793, -9.241, 14.68], [-0.036, -3.222, 14.5], [-1.495, -6.11, 14.483], [-4.494, -8.967, 14.967], [3.416, -9.111, 14.584], [-4.228, -3.359, 14.536], [-5.944, -6.062, 14.482], [-8.805, -3.359, 14.541], [3.93, -6.088, 17.995], [1.833, -8.992, 17.824], [1.912, -3.183, 17.725], [-0.155, -6.082, 17.868], [-2.248, -9.018, 17.955], [-0.301, -0.298, 17.765], [-2.249, -3.187, 17.758], [-4.243, -6.098, 17.768], [-6.42, -3.221, 17.718], [1.883, -6.066, 20.855], [-0.162, -8.963, 20.855], [-0.211, -3.17, 20.855], [-2.256, -6.066, 20.855], [-4.302, -8.963, 20.855], [3.977, -8.963, 20.855], [-4.35, -3.17, 20.855], [-6.396, -6.066, 20.855], [-8.49, -3.17, 20.855], [3.952, -6.066, 23.832], [1.907, -8.963, 23.832], [1.858, -3.17, 23.832], [-0.187, -6.066, 23.832], [-2.232, -8.963, 23.832], [-0.236, -0.274, 23.832], [-2.281, -3.17, 23.832], [-4.326, -6.066, 23.832], [-6.42, -3.17, 23.832]]}, "structure_relaxed_by_DFT": {"cell_angstrom": [[-10.324, -2.896, 0.0], [6.282, -8.689, 0.0], [0.0, 0.0, 29.332]], "elements": ["B", "B", "B", "B", "B", "B", "B", "B", "Mg", "Mg", "Mg", "Mg", "Mg", "Mg", "Mg", "Mg", "B", "B", "B", "B", "B", "B", "B", "B", "B", "B", "B", "B", "B", "B", "B", "B", "Mg", "Mg", "Mg", "Mg", "Mg", "Mg", "Mg", "Mg", "B", "B", "B", "B", "B", "B", "B", "B", "B", "B", "B", "B", "B", "B", "B", "B", "Mg", "Mg", "Mg", "Mg", "Mg", "Mg", "Mg", "Mg", "B", "B", "B", "B", "B", "B", "B", "B", "B", "B", "B", "B", "B", "B", "B", "B", "Mg", "Mg", "Mg", "Mg", "Mg", "Mg", "Mg", "Mg", "B", "B", "B", "B", "B", "B", "B", "B", "Na", "Na", "Na", "Na", "Na", "Na", "Na", "Na", "Na", "Na", "Na", "Na", "Na", "Na", "Na", "Na", "Na", "Na", "Na", "Na", "Na", "Na", "Na", "Na", "Na", "Na", "Na", "Na", "Na", "Na", "Na", "Na", "Na", "Na", "Na", "Na"], "positions_angstrom": [[-1.103, -6.115, 5.5], [-5.759, -6.115, 5.5], [-0.092, -3.219, 5.5], [-4.749, -3.219, 5.5], [-9.406, -3.219, 5.5], [2.544, -9.011, 5.5], [-2.113, -9.011, 5.5], [3.554, -6.115, 5.5], [1.157, -6.903, 5.688], [-3.5, -6.903, 5.688], [2.168, -4.006, 5.688], [-2.489, -4.006, 5.688], [-7.146, -4.006, 5.688], [-1.479, -1.11, 5.688], [0.147, -9.799, 5.688], [-4.51, -9.799, 5.688], [-1.196, -7.706, 5.85], [-5.853, -7.706, 5.85], [-0.186, -4.81, 5.85], [-4.842, -4.81, 5.85], [0.825, -1.913, 5.85], [-3.832, -1.913, 5.85], [-2.206, -10.602, 5.85], [3.461, -7.706, 5.85], [-0.227, -8.044, 7.472], [-4.883, -8.044, 7.472], [0.784, -5.148, 7.472], [-3.873, -5.148, 7.472], [-8.53, -5.148, 7.472], [-2.863, -2.251, 7.472], [-7.519, -2.251, 7.472], [4.43, -8.044, 7.472], [-1.602, -5.939, 7.854], [-6.258, -5.939, 7.854], [-0.591, -3.043, 7.854], [-5.248, -3.043, 7.854], [-9.905, -3.043, 7.854], [2.045, -8.835, 7.854], [-2.612, -8.835, 7.854], [3.055, -5.939, 7.854], [0.703, -6.743, 8.158], [-3.954, -6.743, 8.158], [1.713, -3.846, 8.158], [-2.944, -3.846, 8.158], [-7.6, -3.846, 8.158], [-1.933, -0.95, 8.158], [-0.308, -9.639, 8.158], [-4.964, -9.639, 8.158], [1.719, -7.098, 9.632], [-2.941, -7.1, 9.638], [2.73, -4.205, 9.634], [-1.925, -4.207, 9.627], [-6.581, -4.205, 9.627], [-0.913, -1.309, 9.625], [0.715, -9.997, 9.625], [-3.947, -9.995, 9.633], [-0.632, -7.904, 9.934], [-5.29, -7.901, 9.952], [0.381, -5.008, 9.943], [-4.27, -5.013, 9.937], [1.398, -2.114, 9.932], [-3.257, -2.114, 9.932], [-1.639, -10.801, 9.938], [4.029, -7.904, 9.933], [-1.987, -5.809, 10.294], [-6.638, -5.809, 10.294], [-0.967, -2.916, 10.289], [-5.626, -2.915, 10.289], [-10.286, -2.914, 10.293], [1.664, -8.7, 10.291], [-3.001, -8.698, 10.3], [2.666, -5.805, 10.297], [-0.964, -6.166, 11.825], [-5.615, -6.166, 11.83], [0.063, -3.276, 11.813], [-4.584, -3.273, 11.815], [-9.248, -3.273, 11.828], [2.703, -9.067, 11.846], [-1.958, -9.069, 11.866], [3.686, -6.159, 11.867], [1.307, -6.99, 12.103], [-3.341, -6.978, 12.157], [2.344, -4.06, 12.119], [-2.294, -4.068, 12.107], [-6.943, -4.064, 12.109], [-1.269, -1.191, 12.094], [0.372, -9.888, 12.064], [-4.326, -9.886, 12.079], [-1.036, -7.76, 12.312], [-5.694, -7.766, 12.362], [-0.011, -4.877, 12.337], [-4.672, -4.871, 12.309], [1.001, -1.979, 12.304], [-3.636, -1.981, 12.314], [-2.028, -10.666, 12.332], [3.609, -7.751, 12.314], [2.371, -5.937, 14.786], [-0.94, -9.265, 14.658], [0.028, -3.251, 14.54], [-1.378, -6.113, 14.567], [-4.515, -9.021, 14.994], [3.335, -9.143, 14.59], [-4.284, -3.351, 14.55], [-5.859, -6.069, 14.543], [-8.835, -3.393, 14.567], [3.943, -6.083, 18.007], [1.806, -8.989, 17.774], [1.926, -3.186, 17.655], [-0.118, -6.082, 17.839], [-2.243, -9.013, 17.952], [-0.338, -0.288, 17.7], [-2.26, -3.193, 17.666], [-4.204, -6.104, 17.702], [-6.449, -3.212, 17.641], [1.884, -6.068, 20.815], [-0.161, -8.964, 20.815], [-0.21, -3.171, 20.815], [-2.255, -6.068, 20.815], [-4.3, -8.964, 20.815], [3.978, -8.964, 20.815], [-4.35, -3.171, 20.815], [-6.395, -6.068, 20.815], [-8.489, -3.171, 20.815], [3.953, -6.068, 23.792], [1.908, -8.964, 23.792], [1.859, -3.171, 23.792], [-0.186, -6.068, 23.792], [-2.231, -8.964, 23.792], [-0.235, -0.275, 23.792], [-2.28, -3.171, 23.792], [-4.325, -6.068, 23.792], [-6.419, -3.171, 23.792]]}, "work_of_adhesion_is_capped": "The calculated work to part is larger than the metal's own work of cohesion, so the work of adhesion is the latter. The work to part is the interface's, and a margin of under about 0.1 J/m² doesn't settle which would break first.", "notes_on_the_results": {"warnings": ["The first layer's atoms have moved sideways against one another by 0.5 Å in rms, so that layer has turned or rearranged under the rest of the film, and the results are for that structure. In PET-MAD this placing takes 1.04 J/m² to part, against a median of 1.04 for all 16."]}, "run_times": ["search of a film's placings with PET-MAD (132 atoms): 74 s on 16 vCPUs (Intel Xeon).", "r²SCAN+rVV10 relaxation of a slab, 5 runs (36 to 132 atoms): 16 to 414 s each on 16 vCPUs (AMD EPYC, Intel Xeon)."]}